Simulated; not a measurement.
{"formula": "MnGe3I8", "space_group": "R-3m", "property": "altermagnetism and spin splitting", "method": {"name": "r²SCAN+U+rVV10 (U = 1.7 eV on Mn)", "program": "dft", "known_error": "Its classing of a given order agreed with a second analysis for all 137 antiferromagnets in our tests, so it is as sure as the calculated order and structure."}, "notes": ["The values leave out spin–orbit coupling.", "The remaining notes are on the crystal's structure and ground state.", "In our tests on five chlorides and bromides, the gap in r²SCAN with a U was up to 1.5 eV too narrow.", "r²SCAN+U+rVV10 can choose the wrong magnetic order, or give one to a crystal that really has none."], "values": {"is_altermagnet": false, "largest_spin_moment_within_a_sphere_μB": 4.63}, "structure": {"cell": {"a": 8.416, "c": 20.736}, "sites": [["Mn", "3a", 0, 0, 0], ["Ge", "9e", 0.5, 0, 0], ["I", "6c", 0, 0, 0.2487], ["I", "18h", 0.163, 0.837, 0.0825]], "relaxed_in": "r²SCAN+U+rVV10 (U = 1.7 eV on Mn)", "starting_structure": "a calculated one from the Alexandria database"}, "ground_state": {"method": "r²SCAN+U+rVV10", "program": "dft", "energy_above_hull_meV_per_atom": 3, "magnetic_order": "antiferromagnetic"}, "notes_on_the_results": {"notes": ["In the calculated order, spins are opposed in 2/3 of the Mn–Mn pairs at 8.42 Å and in 2/3 at 8.45 Å. The real crystal's pattern can be another.", "It isn't an altermagnet, since a translation takes one spin's atoms to the other's, which makes the two spins' bands the same at every k-point. None of the orders that were searched is one.", "The remaining notes are on the crystal's structure and ground state.", "The crystal's relaxation began in space group C2/m with 12 atoms in the primitive cell, and ended within 0.03 Å of the higher symmetry of space group R-3m.", "The spins lie 8.4 Å or more apart and hardly couple, so they would be paramagnetic at all but the lowest temperatures."]}}